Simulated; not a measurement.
{"formula": "C10H11Cl2NO2", "space_group": "Pc", "property": "electric field gradients and quadrupole couplings", "method": {"name": "r²SCAN+rVV10", "program": "dft", "known_error": "In our tests on 74 crystals, 83 quadrupole couplings of various elements lay typically 10% from the measured ones, and within 25% four times in five, though small ones can be far off."}, "notes": ["The gradients are for atoms at rest. Vzz is the tensor's principal value of largest size. A coupling is the size of eQVzz/h, for the isotope's tabulated quadrupole moment Q (Stone, IAEA, INDC(NDS)-0833, 2021). A site's number counts its element's sites in the structure's order.", "Our tests had no ²H, and no ¹⁴N in a molecule. Where water or a CH₃, NH₃ or NH₄ group turns, a measured coupling is an average, and can be far smaller.", "The remaining notes are on the crystal's structure and ground state.", "In a crystal of molecules, the gap in r²SCAN+rVV10 was typically 35 to 45% narrower than by G₀W₀ in our tests."], "caution": "Some of these results are doubtful; see the notes after them.", "values": {"sites": {"C1": {"Vzz_1e21_V_per_m2": 2.25, "asymmetry": 0.56}, "C2": {"Vzz_1e21_V_per_m2": 1.88, "asymmetry": 0.48}, "C3": {"Vzz_1e21_V_per_m2": 4.91, "asymmetry": 0.29}, "C4": {"Vzz_1e21_V_per_m2": 4.85, "asymmetry": 0.37}, "C5": {"Vzz_1e21_V_per_m2": 0.9, "asymmetry": 0.41}, "C6": {"Vzz_1e21_V_per_m2": 1.15, "asymmetry": 0.28}, "C7": {"Vzz_1e21_V_per_m2": 3.03, "asymmetry": 0.21}, "C8": {"Vzz_1e21_V_per_m2": 2.72, "asymmetry": 0.32}, "C9": {"Vzz_1e21_V_per_m2": 3.09, "asymmetry": 0.03}, "C10": {"Vzz_1e21_V_per_m2": 2.98, "asymmetry": 0.83}, "H1": {"Vzz_1e21_V_per_m2": 2.7, "asymmetry": 0.04, "isotope": "2H", "quadrupole_coupling_size_MHz": 0.187, "highest_NQR_line_MHz": 0.142}, "H2": {"Vzz_1e21_V_per_m2": 2.74, "asymmetry": 0.07, "isotope": "2H", "quadrupole_coupling_size_MHz": 0.189, "highest_NQR_line_MHz": 0.145}, "H3": {"Vzz_1e21_V_per_m2": 2.72, "asymmetry": 0.04, "isotope": "2H", "quadrupole_coupling_size_MHz": 0.188, "highest_NQR_line_MHz": 0.143}, "H4": {"Vzz_1e21_V_per_m2": 2.76, "asymmetry": 0.06, "isotope": "2H", "quadrupole_coupling_size_MHz": 0.191, "highest_NQR_line_MHz": 0.146}, "H5": {"Vzz_1e21_V_per_m2": 2.81, "asymmetry": 0.03, "isotope": "2H", "quadrupole_coupling_size_MHz": 0.194, "highest_NQR_line_MHz": 0.147}, "H6": {"Vzz_1e21_V_per_m2": 2.72, "asymmetry": 0.04, "isotope": "2H", "quadrupole_coupling_size_MHz": 0.188, "highest_NQR_line_MHz": 0.143}, "H7": {"Vzz_1e21_V_per_m2": 2.79, "asymmetry": 0.03, "isotope": "2H", "quadrupole_coupling_size_MHz": 0.193, "highest_NQR_line_MHz": 0.146}, "H8": {"Vzz_1e21_V_per_m2": 2.79, "asymmetry": 0.04, "isotope": "2H", "quadrupole_coupling_size_MHz": 0.193, "highest_NQR_line_MHz": 0.147}, "H9": {"Vzz_1e21_V_per_m2": 2.81, "asymmetry": 0.05, "isotope": "2H", "quadrupole_coupling_size_MHz": 0.194, "highest_NQR_line_MHz": 0.148}, "H10": {"Vzz_1e21_V_per_m2": 2.8, "asymmetry": 0.06, "isotope": "2H", "quadrupole_coupling_size_MHz": 0.193, "highest_NQR_line_MHz": 0.148}, "H11": {"Vzz_1e21_V_per_m2": 2.79, "asymmetry": 0.08, "isotope": "2H", "quadrupole_coupling_size_MHz": 0.193, "highest_NQR_line_MHz": 0.149}, "O1": {"Vzz_1e21_V_per_m2": -22.6, "asymmetry": 0.56, "isotope": "17O", "quadrupole_coupling_size_MHz": 14.0, "highest_NQR_line_MHz": 3.99}, "O2": {"Vzz_1e21_V_per_m2": -22.6, "asymmetry": 0.57, "isotope": "17O", "quadrupole_coupling_size_MHz": 14.0, "highest_NQR_line_MHz": 3.97}, "N": {"Vzz_1e21_V_per_m2": -2.71, "asymmetry": 0.1, "isotope": "14N", "quadrupole_coupling_size_MHz": 1.34, "highest_NQR_line_MHz": 1.04}, "Cl1": {"Vzz_1e21_V_per_m2": 35.1, "asymmetry": 0.01, "Vzz_axis": "towards a neighbouring C", "isotope": "35Cl", "quadrupole_coupling_size_MHz": 69.4, "highest_NQR_line_MHz": 34.7}, "Cl2": {"Vzz_1e21_V_per_m2": 35.2, "asymmetry": 0.03, "Vzz_axis": "towards a neighbouring C", "isotope": "35Cl", "quadrupole_coupling_size_MHz": 69.4, "highest_NQR_line_MHz": 34.7}}}, "structure": {"cell": {"a": 8.458, "b": 4.174, "c": 15.308, "beta": 106.71}, "sites": [["C", "2a", 0, 0.0004, 0], ["C", "2a", 0.0081, 0.0725, 0.0906], ["C", "2a", 0.1254, 0.2042, 0.4753], ["C", "2a", 0.1461, 0.0458, 0.6685], ["C", "2a", 0.6046, 0.4156, 0.8652], ["C", "2a", 0.6055, 0.4455, 0.5532], ["C", "2a", 0.7412, 0.2974, 0.9444], ["C", "2a", 0.742, 0.3639, 0.0345], ["C", "2a", 0.8681, 0.1136, 0.9296], ["C", "2a", 0.875, 0.2462, 0.1037], ["H", "2a", 0.0665, 0.3832, 0.4248], ["H", "2a", 0.1262, 0.0091, 0.7346], ["H", "2a", 0.1731, 0.2973, 0.6618], ["H", "2a", 0.2126, 0.3194, 0.5329], ["H", "2a", 0.4834, 0.3538, 0.8723], ["H", "2a", 0.4967, 0.4033, 0.0457], ["H", "2a", 0.6071, 0.3233, 0.3598], ["H", "2a", 0.5686, 0.2519, 0.5037], ["H", "2a", 0.6149, 0.3154, 0.8014], ["H", "2a", 0.6384, 0.3403, 0.6211], ["H", "2a", 0.8642, 0.0548, 0.86], ["O", "2a", 0.7526, 0.1683, 0.2179], ["O", "2a", 0.9746, 0.4574, 0.2499], ["N", "2a", 0.8677, 0.2948, 0.1976], ["Cl", "2a", 0.2502, 0.0285, 0.9192], ["Cl", "2a", 0.3384, 0.1607, 0.1744]], "relaxed_in": "r²SCAN+rVV10", "starting_structure": "a measured one from the Crystallography Open Database"}, "ground_state": {"method": "r²SCAN+rVV10", "program": "dft", "energy_above_hull_meV_per_atom": 353, "magnetic_order": "none"}, "notes_on_the_results": {"notes": ["By Löwdin's projections, Cl1's p orbital along the axis of Vzz holds 1.29 electrons, and the two across it 1.96 each on average; Cl2's p orbital along the axis of Vzz holds 1.29 electrons, and the two across it 1.96 each on average. These counts move charge from anions to cations, so they compare only between sites with like neighbours, and to about 0.03 electron. In our tests such counts followed large changes of a gradient, but not always those of about 10%.", "Where the asymmetry is near 1, Vzz's sign and axis say little.", "The remaining notes are on the crystal's structure and ground state.", "Its volume ends 9% smaller and its cell's b ends 8% shorter than in the measured structure from which it began. The calculation leaves out thermal and zero-point expansion."]}, "run_times": {"this_property": ["r²SCAN+rVV10 single point with electric field gradients (52 atoms, 80 k-points): 23 s on 16 vCPUs (AMD EPYC).", "r²SCAN+rVV10 single point (52 atoms, 80 k-points): 40 s on 16 vCPUs (AMD EPYC).", "Together these used 17 vCPU-minutes."]}}